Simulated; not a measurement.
{"series": "Metals through monolayer 1H-MoS₂ with a vacancy of one Mo and three of its S neighbours (cut from the upper face)", "what_changes": "the metal", "about": "These values are gathered from the members' own records, and the series may have further members that aren't given here. A pair of members is compared in the methods that have both. The methods disagree on it if two put it in opposite orders, each by more than any stated margin, and it's otherwise too close to tell if one is within that margin. Signs are counted likewise. A percentage is null where the mean size is within the margin. Agreement between methods doesn't show that they're right.", "quantities": [{"quantity": "the barrier for one neutral atom to pass through, from where it lands on the upper face (0 where it falls into the opening; a low one can hide a deep trap, as it leaves out the energy to get away), in eV", "methods_and_checks": ["Plane-wave PAW DFT in our DFT code, on a neutral, free-standing sheet. r²SCAN+rVV10 (in TaS₂ and NbS₂, rev-vdW-DF2) relaxed the minima and paths, which the learned potential PET-MAD-S 1.6 proposed, and the other functionals are single points at its structures. The barriers are unchecked, as we found no measured one for a metal's passage through a known opening. Against related measurements, mostly on supported sheets or bulk crystals, r²SCAN+rVV10 missed two of our marks. Taking a top under the free atom's energy plus 0.3 eV as passable, it gave 4 of 5 reported outcomes (3 of them inferred with DFT's help), but not the only one that was blocked, Au at bilayer silica. For K on graphene it gave a binding 46% (0.46 eV) stronger, and a height just over 7% lower, than those on graphite, against marks of 25% and 7%. It met our marks on 6 bond lengths in graphene's holes (1.2% off on average; 4 are EXAFS fits of N-doped carbon powders) and on adatoms' sites and magnetism (5 of 6 right, but not Co's site). The search can miss a lower path or minimum. A second one, with other random starts and twice the effort, moved 5 of 58 random cases' barriers by over 0.1 eV: one down by 0.4 eV (53%), and four up by 8 to 14%. Another learned potential led DFT to a barrier over 0.1 eV lower in 2 of 27 (by 4 to 5%), and to such a deeper minimum in 1 of 28 (by 7% of its binding). Cells about twice as large moved 10 barriers by 0.05 eV on average (1.5% of their mean, but 45% of the smallest), and their binding energies by up to 7%, though the cases that depend most on the k-mesh weren't among them. In 4 cases VASP, on the same structures, differed by up to 0.02 eV in the barrier (at most 8%) and up to 0.13 eV in the binding energy (29% of that one)."], "members": [{"member": "Li", "note": "In r²SCAN+rVV10 the opening holds the atom 0.9 eV more tightly than the perfect sheet does, so getting away costs more than passing.", "r²SCAN+rVV10": 0.27, "HSE06+rVV10": 0.23, "rev-vdW-DF2": 0.2, "RPBE": 0.16}, {"member": "Na", "r²SCAN+rVV10": 1.73, "HSE06+rVV10": 1.57, "rev-vdW-DF2": 1.68, "RPBE": 1.72}, {"member": "Al", "note": "From below the atom can stop at a height of -1.1 Å, but a way that never rises more than 0.1 eV above that leads on to a minimum that is 0.28 eV lower, in r²SCAN+rVV10 on the coarser k-mesh. So that minimum is taken as the landing. In r²SCAN+rVV10 the opening holds the atom 3.1 eV more tightly than the perfect sheet does, so getting away costs more than passing.", "r²SCAN+rVV10": 0.27, "HSE06+rVV10": 0.35, "rev-vdW-DF2": 0.22, "RPBE": 0.2}, {"member": "K", "r²SCAN+rVV10": 3.5, "HSE06+rVV10": 3.23, "rev-vdW-DF2": 3.4, "RPBE": 3.57}, {"member": "Ca", "note": "In r²SCAN+rVV10 the opening holds the atom 2.6 eV more tightly than the perfect sheet does, so getting away costs more than passing.", "r²SCAN+rVV10": 1.24, "HSE06+rVV10": 1.11, "rev-vdW-DF2": 1.29, "RPBE": 1.26}, {"member": "Ti", "note": "From above the atom relaxes as far as it does from below, so no barrier was found on the way in. What holds it back is the depth of its minimum. From below, another drop stopped further out, at a height of -2.5 Å and 2.7 eV higher in r²SCAN+rVV10, and the hop in from there wasn't climbed. In r²SCAN+rVV10 the opening holds the atom 4.6 eV more tightly than the perfect sheet does, so getting away costs more than passing.", "r²SCAN+rVV10": 0.0}, {"member": "V", "note": "In r²SCAN+rVV10 the opening holds the atom 4.0 eV more tightly than the perfect sheet does, so getting away costs more than passing. The top is a crossing of two electronic states, and not a smooth saddle. Other functionals would put that crossing elsewhere, so their single points there are probably too low.", "r²SCAN+rVV10": 0.13, "HSE06+rVV10": 0.02, "rev-vdW-DF2": 0.12, "RPBE": 0.11}, {"member": "Cr", "note": "In r²SCAN+rVV10 the opening holds the atom 3.2 eV more tightly than the perfect sheet does, so getting away costs more than passing.", "r²SCAN+rVV10": 0.19, "HSE06+rVV10": 0.26, "rev-vdW-DF2": 0.13, "RPBE": 0.09}, {"member": "Fe", "note": "From above the atom relaxes as far as it does from below, so no barrier was found on the way in. What holds it back is the depth of its minimum. From below, another drop stopped further out, at a height of -2.6 Å and 2.7 eV higher in r²SCAN+rVV10, and the hop in from there wasn't climbed. In r²SCAN+rVV10 the opening holds the atom 3.4 eV more tightly than the perfect sheet does, so getting away costs more than passing.", "r²SCAN+rVV10": 0.0}, {"member": "Ni", "note": "From above the atom relaxes as far as it does from below, so no barrier was found on the way in. What holds it back is the depth of its minimum. In r²SCAN+rVV10 the opening holds the atom 2.1 eV more tightly than the perfect sheet does, so getting away costs more than passing.", "r²SCAN+rVV10": 0.0}, {"member": "Cu", "note": "From above the atom relaxes as far as it does from below, so no barrier was found on the way in. What holds it back is the depth of its minimum. From below, another drop stopped further out, at a height of -2.3 Å and 1.8 eV higher in r²SCAN+rVV10, and the hop in from there wasn't climbed. In r²SCAN+rVV10 the opening holds the atom 2.5 eV more tightly than the perfect sheet does, so getting away costs more than passing.", "r²SCAN+rVV10": 0.0}, {"member": "Zn", "note": "From above the atom relaxes as far as it does from below, so no barrier was found on the way in. What holds it back is the depth of its minimum. From below, another drop stopped further out, at a height of -3.4 Å and 1.4 eV higher in r²SCAN+rVV10, and the hop in from there wasn't climbed. In r²SCAN+rVV10 the opening holds the atom 1.6 eV more tightly than the perfect sheet does, so getting away costs more than passing.", "r²SCAN+rVV10": 0.0}, {"member": "Ga", "note": "From below the atom can stop at a height of -2.7 Å, but a way that never rises more than 0.1 eV above that leads on to a minimum that is 0.44 eV lower, in r²SCAN+rVV10 on the coarser k-mesh. So that minimum is taken as the landing. On the way from below the atom meets a trap, out of which it has to climb about 0.9 eV in r²SCAN+rVV10, more than the barrier from that side. In r²SCAN+rVV10 the opening holds the atom 1.8 eV more tightly than the perfect sheet does, so getting away costs more than passing.", "r²SCAN+rVV10": 0.22, "HSE06+rVV10": 0.18, "rev-vdW-DF2": 0.21, "RPBE": 0.28}, {"member": "Sr", "note": "In r²SCAN+rVV10 the opening holds the atom 2.7 eV more tightly than the perfect sheet does, so getting away costs more than passing.", "r²SCAN+rVV10": 2.11, "HSE06+rVV10": 1.72, "rev-vdW-DF2": 2.04, "RPBE": 2.14}, {"member": "Y", "note": "In r²SCAN+rVV10 the cell's moment is 1 μB at the upper landing and 3 at the top, so the barrier assumes that the spin changes freely on the way. In r²SCAN+rVV10 the opening holds the atom 4.1 eV more tightly than the perfect sheet does, so getting away costs more than passing.", "r²SCAN+rVV10": 0.69, "HSE06+rVV10": 0.67, "rev-vdW-DF2": 0.73, "RPBE": 0.66}, {"member": "Zr", "note": "From above the atom relaxes as far as it does from below, so no barrier was found on the way in. What holds it back is the depth of its minimum. From below, another drop stopped further out, at a height of -2.6 Å and 3.1 eV higher in r²SCAN+rVV10, and the hop in from there wasn't climbed. In r²SCAN+rVV10 the opening holds the atom 5.3 eV more tightly than the perfect sheet does, so getting away costs more than passing.", "r²SCAN+rVV10": 0.0}, {"member": "Nb", "note": "A trap lies on the path, out of which the atom has to climb about 1.7 eV in r²SCAN+rVV10, more than the barrier from above. On the way from below the atom meets a trap, out of which it has to climb about 0.4 eV in r²SCAN+rVV10, more than the barrier from that side. In r²SCAN+rVV10 the opening holds the atom 5.9 eV more tightly than the perfect sheet does, so getting away costs more than passing.", "r²SCAN+rVV10": 1.39, "HSE06+rVV10": 1.33, "rev-vdW-DF2": 1.4, "RPBE": 1.43}, {"member": "Mo", "note": "The lowest drop from below turned the rebuilt opening over, by moving one of its atoms across the sheet. The guest can pass without that, so the lower landing is taken instead as a minimum on the path, at about the same height, which has about the same energy in r²SCAN+rVV10 on the coarser k-mesh. In r²SCAN+rVV10 the opening holds the atom 5.8 eV more tightly than the perfect sheet does, so getting away costs more than passing. The program couldn't confirm that the top is a first-order saddle.", "r²SCAN+rVV10": 0.14, "HSE06+rVV10": 0.19, "rev-vdW-DF2": 0.15, "RPBE": 0.07}, {"member": "Ru", "note": "A negative barrier means that those single points put the top's structure under the landing's, so that they show no barrier at that structure. In r²SCAN+rVV10 the cell's moment is 2 μB at the upper landing and 0 at the top, so the barrier assumes that the spin changes freely on the way. In r²SCAN+rVV10 the opening holds the atom 4.5 eV more tightly than the perfect sheet does, so getting away costs more than passing.", "r²SCAN+rVV10": 0.86, "HSE06+rVV10": 0.76, "rev-vdW-DF2": 0.83, "RPBE": 0.94}, {"member": "Rh", "note": "In r²SCAN+rVV10 the cell's moment is 1 μB at the upper landing and 3 at the top, so the barrier assumes that the spin changes freely on the way. In r²SCAN+rVV10 the opening holds the atom 3.7 eV more tightly than the perfect sheet does, so getting away costs more than passing. The top is a crossing of two electronic states, and not a smooth saddle. Other functionals would put that crossing elsewhere, so their single points there are probably too low.", "r²SCAN+rVV10": 0.15, "HSE06+rVV10": 0.23, "rev-vdW-DF2": 0.12, "RPBE": 0.09}, {"member": "Pd", "note": "In r²SCAN+rVV10 the cell's moment is 2 μB at the upper landing and 0 at the top, so the barrier assumes that the spin changes freely on the way. In r²SCAN+rVV10 the opening holds the atom 2.4 eV more tightly than the perfect sheet does, so getting away costs more than passing.", "r²SCAN+rVV10": 0.7, "HSE06+rVV10": 0.68, "rev-vdW-DF2": 0.65, "RPBE": 0.76}, {"member": "Ag", "note": "In r²SCAN+rVV10 the opening holds the atom 1.7 eV more tightly than the perfect sheet does, so getting away costs more than passing.", "r²SCAN+rVV10": 0.36, "HSE06+rVV10": 0.33, "rev-vdW-DF2": 0.37, "RPBE": 0.44}, {"member": "In", "note": "In r²SCAN+rVV10 the opening holds the atom 1.2 eV more tightly than the perfect sheet does, so getting away costs more than passing.", "r²SCAN+rVV10": 0.57, "HSE06+rVV10": 0.54, "rev-vdW-DF2": 0.78, "RPBE": 0.84}, {"member": "Sn", "note": "In r²SCAN+rVV10 the opening holds the atom 2.1 eV more tightly than the perfect sheet does, so getting away costs more than passing.", "r²SCAN+rVV10": 0.47, "HSE06+rVV10": 0.38, "rev-vdW-DF2": 0.48, "RPBE": 0.53}, {"member": "Sb", "note": "In r²SCAN+rVV10 the opening holds the atom 2.3 eV more tightly than the perfect sheet does, so getting away costs more than passing.", "r²SCAN+rVV10": 1.13, "HSE06+rVV10": 1.19, "rev-vdW-DF2": 1.14, "RPBE": 1.01}, {"member": "Cs", "r²SCAN+rVV10": 5.28, "HSE06+rVV10": 4.89, "rev-vdW-DF2": 5.08, "RPBE": 5.41}, {"member": "Hf", "note": "From above the atom relaxes as far as it does from below, so no barrier was found on the way in. What holds it back is the depth of its minimum. From below, another drop stopped further out, at a height of -2.5 Å and 3.4 eV higher in r²SCAN+rVV10, and the hop in from there wasn't climbed. In r²SCAN+rVV10 the opening holds the atom 6.0 eV more tightly than the perfect sheet does, so getting away costs more than passing.", "r²SCAN+rVV10": 0.0}, {"member": "Ta", "note": "From above the atom relaxes as far as it does from below, so no barrier was found on the way in. What holds it back is the depth of its minimum. From below, another drop stopped further out, at a height of -3.0 Å and 5.7 eV higher in r²SCAN+rVV10, and the hop in from there wasn't climbed. In r²SCAN+rVV10 the opening holds the atom 6.8 eV more tightly than the perfect sheet does, so getting away costs more than passing.", "r²SCAN+rVV10": 0.0}, {"member": "W", "note": "In r²SCAN+rVV10 the opening holds the atom 7.1 eV more tightly than the perfect sheet does, so getting away costs more than passing.", "r²SCAN+rVV10": 0.12, "HSE06+rVV10": 0.19, "rev-vdW-DF2": 0.09, "RPBE": 0.12}, {"member": "Re", "note": "From above the atom relaxes as far as it does from below, so no barrier was found on the way in. What holds it back is the depth of its minimum. From below, another drop stopped further out, at a height of -2.2 Å and 5.1 eV higher in r²SCAN+rVV10, and the hop in from there wasn't climbed. In r²SCAN+rVV10 the opening holds the atom 6.6 eV more tightly than the perfect sheet does, so getting away costs more than passing.", "r²SCAN+rVV10": 0.0}, {"member": "Ir", "note": "In r²SCAN+rVV10 the opening holds the atom 4.9 eV more tightly than the perfect sheet does, so getting away costs more than passing. The top is a crossing of two electronic states, and not a smooth saddle. Other functionals would put that crossing elsewhere, so their single points there are probably too low.", "r²SCAN+rVV10": 0.05, "HSE06+rVV10": 0.09, "rev-vdW-DF2": 0.01, "RPBE": 0.0}, {"member": "Pt", "note": "A trap lies on the path, out of which the atom has to climb about 1.2 eV in r²SCAN+rVV10, more than the barrier from above. On the way from below the atom meets a trap, out of which it has to climb about 1.9 eV in r²SCAN+rVV10, more than the barrier from that side. A negative barrier means that those single points put the top's structure under the landing's, so that they show no barrier at that structure. In r²SCAN+rVV10 the opening holds the atom 3.8 eV more tightly than the perfect sheet does, so getting away costs more than passing.", "r²SCAN+rVV10": 0.05, "HSE06+rVV10": -0.02, "rev-vdW-DF2": 0.06, "RPBE": 0.1}, {"member": "Au", "note": "A trap lies on the path, out of which the atom has to climb about 0.7 eV in r²SCAN+rVV10, more than the barrier from above. On the way from below the atom meets a trap, out of which it has to climb about 0.6 eV in r²SCAN+rVV10, more than the barrier from that side. In r²SCAN+rVV10 the opening holds the atom 2.5 eV more tightly than the perfect sheet does, so getting away costs more than passing.", "r²SCAN+rVV10": 0.28, "HSE06+rVV10": 0.17, "rev-vdW-DF2": 0.34, "RPBE": 0.36}, {"member": "Pb", "note": "In r²SCAN+rVV10 the opening holds the atom 2.2 eV more tightly than the perfect sheet does, so getting away costs more than passing.", "r²SCAN+rVV10": 1.61, "HSE06+rVV10": 1.41, "rev-vdW-DF2": 1.55, "RPBE": 1.63}, {"member": "Bi", "note": "In r²SCAN+rVV10 the opening holds the atom 2.0 eV more tightly than the perfect sheet does, so getting away costs more than passing.", "r²SCAN+rVV10": 1.68, "HSE06+rVV10": 1.67, "rev-vdW-DF2": 1.57, "RPBE": 1.49}], "agreement": {"margin": 0.1, "all methods": {"on_each_member's_sign": {"agree": 19, "disagree": 0, "too_close_to_tell": 7}, "on_each_pair's_order": {"agree": 253, "disagree": 4, "too_close_to_tell": 68}}, "HSE06+rVV10 against r²SCAN+rVV10": {"on_each_member's_sign": {"agree": 23, "disagree": 0, "too_close_to_tell": 3}, "on_each_pair's_order": {"agree": 268, "disagree": 0, "too_close_to_tell": 57}, "mean_difference": -0.07, "mean_absolute_difference_as_percent_of_the_mean_size": 10.8, "mean_absolute_difference_in_changes_between_members_as_percent_of_their_mean_size": 12.3}, "rev-vdW-DF2 against r²SCAN+rVV10": {"on_each_member's_sign": {"agree": 23, "disagree": 0, "too_close_to_tell": 3}, "on_each_pair's_order": {"agree": 274, "disagree": 1, "too_close_to_tell": 50}, "mean_difference": -0.0212, "mean_absolute_difference_as_percent_of_the_mean_size": 5.5, "mean_absolute_difference_in_changes_between_members_as_percent_of_their_mean_size": 6.6}, "RPBE against r²SCAN+rVV10": {"on_each_member's_sign": {"agree": 21, "disagree": 0, "too_close_to_tell": 5}, "on_each_pair's_order": {"agree": 268, "disagree": 1, "too_close_to_tell": 56}, "mean_difference": 0.00846, "mean_absolute_difference_as_percent_of_the_mean_size": 7.5, "mean_absolute_difference_in_changes_between_members_as_percent_of_their_mean_size": 9.1}}}, {"quantity": "the atom's binding energy in the deepest minimum that was found at the opening with the sheet's atoms in their places, from the free atom (positive where it binds), in eV", "methods_and_checks": ["Plane-wave PAW DFT in our DFT code, on a neutral, free-standing sheet. r²SCAN+rVV10 (in TaS₂ and NbS₂, rev-vdW-DF2) relaxed the minima and paths, which the learned potential PET-MAD-S 1.6 proposed, and the other functionals are single points at its structures. The barriers are unchecked, as we found no measured one for a metal's passage through a known opening. Against related measurements, mostly on supported sheets or bulk crystals, r²SCAN+rVV10 missed two of our marks. Taking a top under the free atom's energy plus 0.3 eV as passable, it gave 4 of 5 reported outcomes (3 of them inferred with DFT's help), but not the only one that was blocked, Au at bilayer silica. For K on graphene it gave a binding 46% (0.46 eV) stronger, and a height just over 7% lower, than those on graphite, against marks of 25% and 7%. It met our marks on 6 bond lengths in graphene's holes (1.2% off on average; 4 are EXAFS fits of N-doped carbon powders) and on adatoms' sites and magnetism (5 of 6 right, but not Co's site). The search can miss a lower path or minimum. A second one, with other random starts and twice the effort, moved 5 of 58 random cases' barriers by over 0.1 eV: one down by 0.4 eV (53%), and four up by 8 to 14%. Another learned potential led DFT to a barrier over 0.1 eV lower in 2 of 27 (by 4 to 5%), and to such a deeper minimum in 1 of 28 (by 7% of its binding). Cells about twice as large moved 10 barriers by 0.05 eV on average (1.5% of their mean, but 45% of the smallest), and their binding energies by up to 7%, though the cases that depend most on the k-mesh weren't among them. In 4 cases VASP, on the same structures, differed by up to 0.02 eV in the barrier (at most 8%) and up to 0.13 eV in the binding energy (29% of that one)."], "members": [{"member": "Li", "r²SCAN+rVV10": 2.83, "HSE06+rVV10": 2.87, "rev-vdW-DF2": 2.68, "RPBE": 2.46}, {"member": "Na", "r²SCAN+rVV10": 2.54, "HSE06+rVV10": 2.52, "rev-vdW-DF2": 2.27, "RPBE": 2.05}, {"member": "Al", "r²SCAN+rVV10": 4.72, "HSE06+rVV10": 4.82, "rev-vdW-DF2": 4.28, "RPBE": 3.94}, {"member": "K", "r²SCAN+rVV10": 3.02, "HSE06+rVV10": 3.0, "rev-vdW-DF2": 2.71, "RPBE": 2.36}, {"member": "Ca", "r²SCAN+rVV10": 4.38, "HSE06+rVV10": 4.22, "rev-vdW-DF2": 3.87, "RPBE": 3.35}, {"member": "Ti", "r²SCAN+rVV10": 7.03, "HSE06+rVV10": 6.88, "rev-vdW-DF2": 7.32, "RPBE": 6.7}, {"member": "V", "note": "The top is a crossing of two electronic states, and not a smooth saddle. Other functionals would put that crossing elsewhere, so their single points there are probably too low.", "r²SCAN+rVV10": 6.4, "HSE06+rVV10": 5.78, "rev-vdW-DF2": 6.94, "RPBE": 6.25}, {"member": "Cr", "r²SCAN+rVV10": 4.55, "HSE06+rVV10": 4.16, "rev-vdW-DF2": 4.88, "RPBE": 4.22}, {"member": "Fe", "r²SCAN+rVV10": 5.45, "HSE06+rVV10": 4.55, "rev-vdW-DF2": 5.57, "RPBE": 4.93}, {"member": "Ni", "r²SCAN+rVV10": 5.43, "HSE06+rVV10": 4.54, "rev-vdW-DF2": 5.41, "RPBE": 4.71}, {"member": "Cu", "r²SCAN+rVV10": 4.25, "HSE06+rVV10": 3.72, "rev-vdW-DF2": 3.67, "RPBE": 3.11}, {"member": "Zn", "r²SCAN+rVV10": 1.85, "HSE06+rVV10": 1.77, "rev-vdW-DF2": 1.27, "RPBE": 0.82}, {"member": "Ga", "r²SCAN+rVV10": 3.26, "HSE06+rVV10": 3.35, "rev-vdW-DF2": 2.82, "RPBE": 2.28}, {"member": "Sr", "r²SCAN+rVV10": 4.49, "HSE06+rVV10": 4.37, "rev-vdW-DF2": 3.9, "RPBE": 3.36}, {"member": "Y", "r²SCAN+rVV10": 6.76, "HSE06+rVV10": 7.04, "rev-vdW-DF2": 6.54, "RPBE": 5.78}, {"member": "Zr", "r²SCAN+rVV10": 8.27, "HSE06+rVV10": 8.73, "rev-vdW-DF2": 8.5, "RPBE": 7.67}, {"member": "Nb", "r²SCAN+rVV10": 8.58, "HSE06+rVV10": 8.73, "rev-vdW-DF2": 9.07, "RPBE": 8.09}, {"member": "Mo", "note": "The program couldn't confirm that the top is a first-order saddle.", "r²SCAN+rVV10": 7.01, "HSE06+rVV10": 6.95, "rev-vdW-DF2": 7.85, "RPBE": 6.77}, {"member": "Ru", "r²SCAN+rVV10": 7.3, "HSE06+rVV10": 6.81, "rev-vdW-DF2": 7.77, "RPBE": 6.72}, {"member": "Rh", "note": "The top is a crossing of two electronic states, and not a smooth saddle. Other functionals would put that crossing elsewhere, so their single points there are probably too low.", "r²SCAN+rVV10": 6.67, "HSE06+rVV10": 6.24, "rev-vdW-DF2": 6.97, "RPBE": 5.93}, {"member": "Pd", "r²SCAN+rVV10": 5.06, "HSE06+rVV10": 4.61, "rev-vdW-DF2": 4.63, "RPBE": 3.74}, {"member": "Ag", "r²SCAN+rVV10": 2.58, "HSE06+rVV10": 2.48, "rev-vdW-DF2": 2.25, "RPBE": 1.48}, {"member": "In", "r²SCAN+rVV10": 2.65, "HSE06+rVV10": 2.79, "rev-vdW-DF2": 2.53, "RPBE": 1.91}, {"member": "Sn", "r²SCAN+rVV10": 3.33, "HSE06+rVV10": 3.42, "rev-vdW-DF2": 3.35, "RPBE": 2.58}, {"member": "Sb", "r²SCAN+rVV10": 2.59, "HSE06+rVV10": 2.98, "rev-vdW-DF2": 2.79, "RPBE": 1.81}, {"member": "Cs", "r²SCAN+rVV10": 3.31, "HSE06+rVV10": 3.32, "rev-vdW-DF2": 2.97, "RPBE": 2.49}, {"member": "Hf", "r²SCAN+rVV10": 8.77, "HSE06+rVV10": 8.93, "rev-vdW-DF2": 8.42, "RPBE": 7.7}, {"member": "Ta", "r²SCAN+rVV10": 9.92, "HSE06+rVV10": 10.02, "rev-vdW-DF2": 9.83, "RPBE": 9.02}, {"member": "W", "r²SCAN+rVV10": 9.04, "HSE06+rVV10": 9.09, "rev-vdW-DF2": 9.56, "RPBE": 8.49}, {"member": "Re", "r²SCAN+rVV10": 8.29, "HSE06+rVV10": 7.96, "rev-vdW-DF2": 8.47, "RPBE": 7.51}, {"member": "Ir", "note": "The top is a crossing of two electronic states, and not a smooth saddle. Other functionals would put that crossing elsewhere, so their single points there are probably too low.", "r²SCAN+rVV10": 8.09, "HSE06+rVV10": 7.94, "rev-vdW-DF2": 8.25, "RPBE": 7.19}, {"member": "Pt", "r²SCAN+rVV10": 6.88, "HSE06+rVV10": 6.69, "rev-vdW-DF2": 6.68, "RPBE": 5.69}, {"member": "Au", "r²SCAN+rVV10": 3.54, "HSE06+rVV10": 3.46, "rev-vdW-DF2": 3.19, "RPBE": 2.25}, {"member": "Pb", "r²SCAN+rVV10": 3.3, "HSE06+rVV10": 3.41, "rev-vdW-DF2": 3.35, "RPBE": 2.55}, {"member": "Bi", "r²SCAN+rVV10": 2.37, "HSE06+rVV10": 2.84, "rev-vdW-DF2": 2.65, "RPBE": 1.62}], "agreement": {"margin": 0.1, "all methods": {"on_each_member's_sign": {"agree": 35, "disagree": 0}, "on_each_pair's_order": {"agree": 534, "disagree": 28, "too_close_to_tell": 33}}, "HSE06+rVV10 against r²SCAN+rVV10": {"on_each_member's_sign": {"agree": 35, "disagree": 0}, "on_each_pair's_order": {"agree": 556, "disagree": 10, "too_close_to_tell": 29}, "mean_difference": -0.101, "mean_absolute_difference_as_percent_of_the_mean_size": 4.8, "mean_absolute_difference_in_changes_between_members_as_percent_of_their_mean_size": 13.7}, "rev-vdW-DF2 against r²SCAN+rVV10": {"on_each_member's_sign": {"agree": 35, "disagree": 0}, "on_each_pair's_order": {"agree": 557, "disagree": 12, "too_close_to_tell": 26}, "mean_difference": -0.0371, "mean_absolute_difference_as_percent_of_the_mean_size": 6.1, "mean_absolute_difference_in_changes_between_members_as_percent_of_their_mean_size": 16.2}, "RPBE against r²SCAN+rVV10": {"on_each_member's_sign": {"agree": 35, "disagree": 0}, "on_each_pair's_order": {"agree": 553, "disagree": 16, "too_close_to_tell": 26}, "mean_difference": -0.771, "mean_absolute_difference_as_percent_of_the_mean_size": 14.6, "mean_absolute_difference_in_changes_between_members_as_percent_of_their_mean_size": 12.8}}}]}